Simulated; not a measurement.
{"formula": "CaCu2", "space_group": "Imma", "property": "Bader charges", "method": {"name": "r²SCAN, with Bader's analysis of the density", "program": "our DFT code", "known_error": "In our tests on over 100 crystals, our DFT code's and VASP's mean charges of an element differed by 0.01 e in the median, and by about 0.3 e at most, in perchlorates, where our DFT code's match a calculation with all the electrons."}, "notes": ["A Bader charge is not an oxidation state: in a salt it's usually smaller, and in an alloy it also counts how the atoms share the space.", "Our own script averages the atoms' charges, and gives any maximum of the density on a bond between two like atoms of a non-metal or metalloid to those atoms.", "Electrons between the atoms, as in an electride, count as an atom's unless the density has a maximum there."], "structure": {"cell": {"a": 4.302, "b": 6.996, "c": 7.253}, "sites": [["Ca", "4e", 0, 0.25, 0.0507], ["Cu", "8h", 0, 0.0651, 0.6629]], "relaxed_in": "r²SCAN", "starting_structure": "a calculated one from the Open Quantum Materials Database"}, "values": {"mean_charges_e": {"Ca": 1.34, "Cu": -0.67}, "mean_basin_volumes_Å3": {"Ca": 13.9, "Cu": 20.4}}, "ground_state": {"method": "r²SCAN", "program": "our DFT code", "energy_above_hull_meV_per_atom": 21, "magnetic_order": "none"}, "run_times": {"this_property": ["Our DFT code, r²SCAN single point with Bader charges (6 atoms, 864 k-points): 24 s on 4 vCPUs (AMD EPYC)."]}}